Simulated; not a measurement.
{"formula": "La8In3Sn", "space_group": "Pmmn", "property": "relaxed structure and formation energy", "method": {"name": "r²SCAN", "program": "dft", "known_error": "On alloys and other crystals with few anions or none in our tests, it missed measured formation enthalpies by 0.05 eV per atom and volumes by 1.5% on average. Its competing phases and elements may have used any of our builds. Put on one zero, their energies agreed within 0.13 meV per atom in nine of ten, but about one magnetic run in fifty ended in another state."}, "notes": ["A learned potential took the relaxation's first steps, and DFT finished it. No distortion of lower symmetry was looked for, except any that an order of spins or orbitals brings, so the crystal may be unstable against one.", "The values with spin–orbit coupling rest on a further run, with no atom moved and the spins started along c. All the others leave it out.", "The hull is built from a list of measured and predicted phases of these elements, in the same method. Most of those were relaxed by a learned potential and then loosely by DFT, which in a few left the potential's cell as it was.", "The states at the Fermi level are averaged over about 0.1 eV.", "A label such as La1 counts that element's sites, in the structure's order.", "The formation energy is relative to double hcp La, tetragonal In and grey Sn.", "r²SCAN puts grey tin, the reference for Sn, about 0.1 eV per atom too far below white tin, the metal (against the real difference in Mehl et al., arXiv:2010.07168). So a metal's formation energy can be about 0.1 eV too high for each Sn atom, as our fit to measured intermetallics also finds, with a wide scatter. That changes its energy above the hull only where elemental Sn is a competing phase.", "r²SCAN can give a metal moments that are too large, or that the real one lacks, and can choose the wrong order."], "structure": {"origin_choice": 2, "cell": {"a": 7.069, "b": 11.326, "c": 19.811}, "sites": [["La", "2a", 0.25, 0.25, 0.0779], ["La", "2a", 0.25, 0.25, 0.5784], ["La", "2b", 0.25, 0.75, 0.0898], ["La", "2b", 0.25, 0.75, 0.5911], ["La", "4c", 0, 0, 0], ["La", "4d", 0, 0, 0.5], ["La", "4e", 0.25, 0.5103, 0.8328], ["La", "4e", 0.25, 0.5117, 0.3327], ["La", "4f", 0.026, 0.25, 0.7509], ["La", "4f", 0.028, 0.25, 0.2497], ["In", "2a", 0.25, 0.25, 0.4121], ["In", "2b", 0.25, 0.75, 0.9235], ["In", "4e", 0.25, 0.0045, 0.1666], ["In", "4e", 0.25, 0.0051, 0.667], ["Sn", "2a", 0.25, 0.25, 0.9122], ["Sn", "2b", 0.25, 0.75, 0.4251]], "relaxed_in": "r²SCAN", "before_relaxation": {"source": "a guess, made by putting other elements into another crystal's structure, and relaxing or resizing it with learned potentials", "space_group": "Cmc2_1", "cell": {"a": 11.274, "b": 19.534, "c": 6.967}, "sites": [["La", "4a", 0, 0.004, 0], ["La", "4a", 0, 0.1664, 0.2581], ["La", "4a", 0, 0.3336, 0.7296], ["La", "4a", 0, 0.4903, 0.0019], ["La", "8b", 0.2334, 0.2525, 0.0014], ["La", "8b", 0.2499, 0.4174, 0.2548], ["In", "4a", 0, 0.3333, 0.2453], ["In", "8b", 0.2499, 0.4164, 0.7521], ["Sn", "4a", 0, 0.1663, 0.7515]]}}, "values": {"formation_energy_eV_per_atom": -0.559, "energy_above_hull_meV_per_atom": 2, "cohesive_energy_eV_per_atom": 4.05, "band_gap_eV": 0.0, "states_at_fermi_level_per_eV_per_atom": 0.74, "unenhanced_sommerfeld_coefficient_mJ_per_K2_per_mol_of_atoms": 1.74, "density_g_per_cm3": 6.59, "volume_Å3_per_atom": 33.04, "magnetic_order": "ferromagnetic", "kind_of_order_is_decided_in_this_method": true, "net_moment_μB_per_formula_unit": 4.54, "formation_energy_with_spin_orbit_eV_per_atom": -0.561, "band_gap_with_spin_orbit_eV": 0.0, "states_at_fermi_level_with_spin_orbit_per_eV_per_atom": 0.74, "dimensions_of_bonding": 3, "is_polar": false, "nearest_neighbours_Å": {"La–La": 3.14, "La–In": 3.26, "La–Sn": 3.26}, "neighbours": {"La1, La4 and La7": "1 Sn at 3.28 to 3.34 Å, 4 In at 3.26 to 3.54 Å and 6 La at 3.68 to 3.79 Å", "La2 and La3": "3 In at 3.26 to 3.29 Å, 2 Sn at 3.53 to 3.54 Å and 6 La at 3.68 to 3.78 Å", "La5 and La6": "8 La at 3.53 to 3.79 Å, 4 In at 3.67 to 3.76 Å and 2 Sn at 3.65 to 3.76 Å", "La8": "1 Sn at 3.26 Å, 4 In (1 at 3.29, 1 at 3.36 and 2 at 3.54 Å) and 6 La (2 at 3.72, 2 at 3.74 and 2 at 3.76 Å)", "La9": "8 La (1 at 3.17 and 7 at 3.71 to 3.90 Å), 2 Sn at 3.57 and 4.00 Å and 4 In (2 at 3.60 and 2 at 3.85 Å)", "La10": "8 La (1 at 3.14 and 7 at 3.72 to 3.93 Å) and 6 In at 3.58 to 3.95 Å", "In1, In2, In3 and In4": "11 La at 3.26 to 3.95 Å", "Sn1 and Sn2": "11 La at 3.26 to 4.00 Å"}, "lowest_mixture_of_other_formulas": [{"formula": "La5In3", "space_group": "I4/mcm", "share_of_atoms": 0.333, "formation_energy_eV_per_atom": -0.547, "structure_is_by_analogy": true}, {"formula": "La5InSn2", "space_group": "I4/mcm", "share_of_atoms": 0.333, "formation_energy_eV_per_atom": -0.744, "structure_is_by_analogy": true}, {"formula": "La3In", "space_group": "P6_3/mmc", "share_of_atoms": 0.333, "formation_energy_eV_per_atom": -0.392, "structure_is_by_analogy": true}], "energy_above_that_mixture_meV_per_atom": 2}, "notes_on_the_results": {"notes": ["The crystal's relaxation began in space group Cmc2_1 with 24 atoms in the primitive cell, and didn't keep that symmetry.", "The La₃In in the mixture lies 6 meV per atom below a measured form, which is in space group Pm-3m (COD 1538828).", "Another structure of this formula, one built by analogy with a form of Y₈CoIn₃, in space group Cmc2_1, lies 9 meV per atom above the crystal."]}, "run_times": {"relaxation_and_ground_state": ["The learned potential PET-MAD, first guess at the structure, which DFT may not use (24 atoms): 10 s on 4 vCPUs (AMD EPYC).", "r²SCAN single point (24 atoms, 12 k-points, spin-polarised): 81 s on 4 vCPUs (AMD EPYC).", "r²SCAN single point, 55 runs: from 21 s (24 atoms, 48 k-points, light settings) to 4.1 min (48 atoms, 24 k-points, spin-polarised, light settings) on 16 vCPUs, summing to 90 min.", "r²SCAN relaxation, 7 runs (spin-polarised): from 2.7 min (24 atoms, 48 k-points, 6 steps) to 19 min (48 atoms, 30 k-points, 14 steps) on 16 vCPUs, summing to 62 min.", "r²SCAN single point, 12 runs (24 atoms, 48 k-points, spin-polarised, light settings): 3.1 to 14 min each on 16 vCPUs (AMD EPYC), summing to 1.8 h.", "r²SCAN single point with band energies (48 atoms, 60 k-points, bands at 66 k-points, spin-polarised): 8.9 min on 16 vCPUs (AMD EPYC).", "r²SCAN single point with density of states (48 atoms, 18 k-points, 144-point k-mesh for the density of states, spin-polarised): 4.7 min on 16 vCPUs (AMD EPYC).", "r²SCAN+SOC single point with density of states (48 atoms, 18 k-points, 144-point k-mesh for the density of states): 34 min on 16 vCPUs (AMD EPYC).", "Together these used 82 vCPU-hours."]}}